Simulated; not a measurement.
{"formula": "TaNi7", "space_group": "P-6m2", "property": "magnetic moments under pressure", "method": {"name": "r²SCAN, from cells of slightly less and more volume with the shape and atoms relaxed, at 0 K", "program": "dft", "known_error": "In our tests of r²SCAN on three strongly magnetic metals, the net moment's fall with pressure was within 12% of the measured one in two of them, but three times too small in YFe₂, and in 29 crystals whose d ln m/d ln V was 1 or more, another meta-GGA found no magnetic order in half, and typically differed by a factor of two in the rest."}, "notes": ["The values leave out spin–orbit coupling.", "The remaining notes are on the crystal's structure and ground state.", "r²SCAN can give a metal moments that are too large, or that the real one lacks, and can choose the wrong order."], "structure": {"cell": {"a": 5.044, "c": 4.087}, "sites": [["Ta", "1a", 0, 0, 0], ["Ni", "1d", "1/3", "2/3", 0.5], ["Ni", "3j", 0.4986, 0.5014, 0], ["Ni", "3k", 0.8272, 0.1728, 0.5]], "relaxed_in": "r²SCAN", "starting_structure": "a calculated one from the Alexandria database"}, "values": {"log_moment_slope_with_log_volume": 4.08, "hydrostatic_bulk_modulus_GPa": 228}, "ground_state": {"method": "r²SCAN", "program": "dft", "energy_above_hull_meV_per_atom": 80, "magnetic_order": "antiferromagnetic"}, "notes_on_the_results": {"notes": ["With 2% less and more volume (steps of 0.02 in ln V), and the shape and atoms relaxed, in the same magnetic order, the pressure changes by +4.77 and −4.34 GPa, which is a bulk modulus of 228 GPa. Each 1% of volume changes a by 0.33% and c by 0.33%.", "The integral of the spin density's size, which is 0.19 μB per atom, changes by −8.52% when squeezed and by +7.80% when stretched, so d ln m/d ln V is 4.08."]}, "run_times": {"this_property": ["r²SCAN relaxation in a fixed cell, 5 runs (16 atoms, 600 k-points, spin-polarised): from 24 s (1 step) to 95 s (3 steps) on 16 vCPUs, summing to 4.6 min."]}}